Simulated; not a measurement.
{"formula": "SrPdO(PO4)", "space_group": "C2/c", "property": "relaxed structure and formation energy", "method": {"name": "r²SCAN", "program": "dft", "known_error": "On oxides and halides in our tests, it missed measured formation enthalpies by 0.07 eV per atom and volumes by 1% on average. Its competing phases and elements may have used any of our builds. Put on one zero, their energies agreed within 0.13 meV per atom in nine of ten, but about one magnetic run in fifty ended in another state."}, "notes": ["A learned potential took the relaxation's first steps, and DFT finished it. No distortion of lower symmetry was looked for, except any that an order of spins or orbitals brings, so the crystal may be unstable against one.", "The hull is built from a list of measured and predicted phases of these elements, in the same method. Most of those were relaxed by a learned potential and then loosely by DFT, which in a few left the potential's cell as it was.", "In our tests the cohesive energies of 22 transition metals missed by 0.4 eV per atom on average, and a compound carries its elements' errors in proportion.", "The states at the Fermi level are averaged over about 0.1 eV.", "A label such as O1 counts that element's sites, in the structure's order.", "Our list of phases has no other structure of this formula, so none was compared."], "values": {"formation_energy_eV_per_atom": -2.142, "energy_above_hull_meV_per_atom": 96, "cohesive_energy_eV_per_atom": 5.08, "band_gap_eV": 0.0, "states_at_fermi_level_per_eV_per_atom": 0.3, "unenhanced_sommerfeld_coefficient_mJ_per_K2_per_mol_of_atoms": 0.71, "density_g_per_cm3": 4.87, "volume_Å3_per_atom": 13.0, "magnetic_order": "none", "dimensions_of_bonding": 3, "is_polar": false, "nearest_neighbours_Å": {"P–O": 1.52, "Pd–O": 1.88, "Sr–O": 2.5}, "neighbours": {"Sr": "9 O (7 at 2.50 to 2.68 and 2 at 3.03 Å)", "Pd": "4 O (2 at 1.88 and 2 at 2.07 Å) [PdO₄, flat, with angles of 88, 92 and 180°]", "P": "4 O (2 at 1.52 and 2 at 1.57 Å)", "O1": "2 Pd at 1.88 Å (127° apart) and 1 Sr at 2.65 Å", "O2": "1 P at 1.52 Å and 2 Sr at 2.50 and 2.51 Å", "O3": "1 P at 1.57 Å, 1 Pd at 2.07 Å (P–O–Pd 134°) and 2 Sr at 2.68 and 3.03 Å"}, "shortest_distances_of_other_pairs_Å": {"Sr–P": 3.32, "Pd–Pd": 3.37, "Sr–Pd": 3.45, "Sr–Sr": 3.99}, "lowest_mixture_of_other_formulas": [{"formula": "Sr2P2O7", "space_group": "Pnma", "share_of_atoms": 0.688, "formation_energy_eV_per_atom": -3.023, "structure_is_from": "the Materials Project"}, {"formula": "Pd2O3", "space_group": "Cmmm", "share_of_atoms": 0.312, "formation_energy_eV_per_atom": -0.51, "structure_is_from": "OQMD"}], "energy_above_that_mixture_meV_per_atom": 96}, "structure": {"cell": {"a": 6.45, "b": 10.47, "c": 6.745, "beta": 114.03}, "sites": [["Sr", "4e", 0, 0.3327, 0.25], ["Pd", "4a", 0, 0, 0], ["P", "4e", 0, 0.6495, 0.25], ["O", "4e", 0, 0.0797, 0.25], ["O", "8f", 0.1188, 0.2702, 0.64], ["O", "8f", 0.1703, 0.4413, 0.9274]], "relaxed_in": "r²SCAN", "before_relaxation": {"source": "a calculated one from the Alexandria database", "space_group": "C2/c", "cell": {"a": 6.517, "b": 10.673, "c": 6.853, "beta": 113.6}, "sites": [["Sr", "4e", 0, 0.3294, 0.25], ["Pd", "4a", 0, 0, 0], ["P", "4e", 0, 0.6447, 0.25], ["O", "4e", 0, 0.0796, 0.25], ["O", "8f", 0.1194, 0.2756, 0.6408], ["O", "8f", 0.1686, 0.4453, 0.9246]]}}, "notes_on_the_results": {"notes": ["Through its 9 O, Sr shares edges with 4 Sr and 3 P, and corners with 6 Pd and 2 P. Through its 4 O, Pd shares corners with 6 Sr, 2 Pd (Pd–O–Pd 127°) and 2 P. Through its 4 O, P shares edges with 3 Sr, and corners with 2 Sr and 2 Pd.", "The formation energy is relative to fcc Sr (ferromagnetic in r²SCAN, unlike the real metal; the moments lower that metal by about 8 meV per Sr atom), fcc Pd (ferromagnetic in r²SCAN, unlike the real metal; the moments lower that metal by about 10 meV per Pd atom), black P (measured enthalpies usually start from red P or else from white P, which lies higher) and O₂ molecules.", "Weak moments appear on a coarse mesh of k-points, but the finest leaves only a net 0.21 μB in its cell of 16 atoms, which counts as a trace."]}, "run_times": {"relaxation_and_ground_state": ["The learned potential PET-MAD, first guess at the structure, which DFT may not use (16 atoms): 17 s on 4 vCPUs (AMD EPYC).", "r²SCAN single point, 2 runs (16 atoms): 10 s (100 k-points, light settings) and 21 s (48 k-points, spin-polarised) on 4 vCPUs (AMD EPYC).", "r²SCAN single point, 12 runs: from 6 s (16 atoms, 100 k-points, spin-polarised, light settings) to 37 s (32 atoms, 64 k-points, spin-polarised, light settings) on 16 vCPUs (AMD EPYC), summing to 3.1 min.", "r²SCAN relaxation, 2 runs (16 atoms, 192 k-points, spin-polarised, 6 steps): 35 to 40 s each on 16 vCPUs (AMD EPYC).", "r²SCAN single point with band energies (16 atoms, 216 k-points, bands at 336 k-points): 18 s on 16 vCPUs (AMD EPYC).", "Together these used 77 vCPU-minutes."]}}